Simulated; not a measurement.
{"formula": "RbNiRuCl6", "space_group": "P312", "property": "effective masses", "method": {"name": "r²SCAN+U+rVV10 without spin–orbit coupling or phonons, as the bare bands' conductivity masses, averaged over each edge's carriers at 300 K", "program": "The DFT code and BoltzTraP2 26.3.1"}, "notes": ["A carrier's mass is the harmonic mean over directions.", "The distance to the next band is the least at one k-point, among the states within 0.1 eV of the edge.", "The masses are averaged over magnetic domains.", "The moments are held in their order, which a real crystal may have lost at 300 K. Another order, even of nearly the same energy, can halve or double a heavy mass.", "Values are capped at 50 mₑ. A heavier mass is only rough, and the interpolation's noise can make it far too light.", "These masses can depend strongly on the U, and with the same U two codes differed by a quarter in one of our tests. Real carriers in such a crystal may hop as small polarons, which are left out.", "The remaining notes are on the crystal's structure and ground state.", "r²SCAN+U+rVV10 can choose the wrong magnetic order, or give one to a crystal that really has none."], "caution": "Some of these results are doubtful; see the notes after them.", "structure": {"cell": {"a": 6.157, "c": 7.351}, "sites": [["Rb", "1a", 0, 0, 0], ["Ni", "1d", "1/3", "2/3", 0.5], ["Ru", "1f", "2/3", "1/3", 0.5], ["Cl", "6l", 0.3663, 0.0049, 0.3162]], "relaxed_in": "r²SCAN+U+rVV10 (U = 2.4 eV on Ni)", "starting_structure": "a calculated one from the Alexandria database"}, "values": {"electron_mass_mₑ": "over 50", "electron_masses_by_direction_mₑ": {"in the ab plane": 37, "along c": "over 50"}, "electron_density_of_states_mass_mₑ": 13, "effective_density_of_conduction_states_at_300_K_per_cm3": 1.2e+21, "distance_to_the_next_conduction_band_of_its_spin_eV": 1.35, "hole_mass_mₑ": 13, "hole_masses_by_direction_mₑ": {"in the ab plane": 9.7, "along c": 37}, "hole_density_of_states_mass_mₑ": 10, "effective_density_of_valence_states_at_300_K_per_cm3": 8.1e+20, "distance_to_the_next_valence_band_of_its_spin_eV": 0.0}, "ground_state": {"method": "r²SCAN+U+rVV10", "program": "dft", "energy_above_hull_meV_per_atom": 50, "magnetic_order": "antiferromagnetic"}, "notes_on_the_results": {"notes": ["Electrons: 37.4 mₑ in the ab plane and 240 along c, with a harmonic mean of 52. Their density-of-states mass, with all bands and valleys, is 13.2 mₑ. At the edge's own wavevector, the next band of its spin lies 1.45 eV higher. Among the states within 0.1 eV of the edge, that vertical distance falls to about 1.35 eV.", "The gap of these bands, 0.64 eV, is well under HSE06's, 2.12, but HSE06 can overstate the gaps of such compounds, so either may be the nearer.", "The magnetic cell is twice as large as the crystal's primitive cell. That folds the bands, so the next band can be the same one, brought from another wavevector.", "The remaining notes are on the crystal's structure and ground state.", "In its magnetic order, a distortion strains the crystal by up to 0.6% and shifts atoms by up to 0.02 Å, which is averaged out in the structure that is given.", "The crystal has moments on Ru, which has no U, and in our tests on such compounds the gap in r²SCAN+U+rVV10 was typically a third of HSE06's.", "The ground state leaves out spin–orbit coupling, which is strong on Ru, and can change or remove the moments, and with them the order and any gap."], "on_the_method": {"known_error": "We have no test on magnets or on bands as narrow as its electrons' and holes', whose masses depend strongly on the functional and the U, and whose real carriers often hop as small polarons."}}, "run_times": {"this_property": ["r²SCAN+U+rVV10 single point with band energies, 4 runs (18 atoms, 80 k-points, spin-polarised): from 21 s (bands at 42 k-points) to 1.7 min (bands at 320 k-points) on 16 vCPUs (AMD EPYC), summing to 4.7 min.", "BoltzTraP2, band interpolation and Boltzmann transport (18 atoms, 10 bands, 190 irreducible k-points): 4 s on 4 vCPUs (AMD EPYC).", "Together these used 76 vCPU-minutes."]}}